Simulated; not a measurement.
{"formula": "CaZr2TeO8", "space_group": "Cmmm", "property": "point defect", "of": {"defect": "O vacancy", "site": ["O", "4i", 0, 0.3204, 0]}, "method": {"name": "HSE06 supercell at one k-point, with the atoms held where r²SCAN left them after a search in PBEsol, and corrected for its size", "program": "VASP 6.6.1, with our DFT code for the band gap and the permittivities, and pydefect 0.10.1 for the correction", "known_error": "Seven anion vacancies' levels were 0.5 eV from measured ones on average."}, "notes": ["VASP then ran HSE06 on four of the defect's structures and on the perfect cell, with the atoms held. Those are the states that were stable in r²SCAN or might become so, and the hybrid hasn't tested any other charge. The valence-band top is the perfect cell's highest level, moved by r²SCAN's step from its k-point to the true top, and the gap of 3.9 eV is HSE06's by our DFT code. These values leave out spin–orbit coupling, which hardly changes the ground state's gap.", "The remaining notes are on the crystal's structure and ground state.", "The gap in r²SCAN is typically 20 to 30% too narrow, by our tests."], "caution": "Some of these results are doubtful; see the notes after them.", "values": {"host_band_gap_eV": 3.94, "stable_charges": [2, 0], "further_charges_may_be_stable": true, "transition_levels": [{"charges": "+2/0", "above_valence_band_eV": 2.9, "below_conduction_band_eV": 1.03}]}, "structure": {"cell": {"a": 6.759, "b": 6.889, "c": 6.605}, "sites": [["Ca", "2a", 0, 0, 0], ["Zr", "4l", 0, 0.5, 0.2442], ["Te", "2d", 0, 0, 0.5], ["O", "4i", 0, 0.3204, 0], ["O", "4j", 0, 0.285, 0.5], ["O", "8o", 0.195, 0, 0.2894]], "relaxed_in": "r²SCAN", "starting_structure": "a calculated one from the Alexandria database"}, "ground_state": {"method": "r²SCAN", "program": "our DFT code", "energy_above_hull_meV_per_atom": 63, "magnetic_order": "none"}, "notes_on_the_results": {"notes": ["Charges from +2 to 0 were calculated, in a supercell of 48 atoms whose images lie 9.5 Å apart. There, at one mean-value k-point, away from Γ, VASP relaxed eight defect structures with PBEsol, and then, with r²SCAN, the best at each charge that the defect held. A relaxation stops, often at its first step in the second functional, once it is predicted to gain under 4 meV more in the first or 8 meV in the second, and that gain is counted. One that runs out of steps may have up to 50 meV left. The size correction (after Kumagai and Oba) uses a static permittivity of 15.9 to 19.2 by axis. Of three sites it is on the one that is lowest at a charge of +2, by 0.29 and 0.86 eV in PBEsol. Its other charges were started only there, and on another site its levels may differ.", "As the Fermi level rises through the gap, the defect's charge goes from +2 to 0. (+2/0) lies 2.90 eV above the valence-band top and 1.03 eV below the conduction-band bottom. It takes more than one electron at once (negative U), and there the charge +1 lies 0.32 eV higher. No negative state was found to be stable in the gap.", "Counting from the valence-band top, the study from r²SCAN's energies, in the same gap, has (+2/+1) at 2.85 eV; (+1/0) unsettled at 3.14 eV. That study's energy at a charge of +1 isn't plain r²SCAN's, whose self-interaction tends to spread a carrier. The trapped electron's energy is taken from its orbital, as calculated in the same structure without that carrier. Not all of that study's levels are settled.", "At a charge of +2, its 2 nearest Zr (at first 2.03 Å away) move about 0.35 Å outwards, its nearest Ca (at first 2.21 Å away) moves about 0.15 Å outwards, and its nearest O (at first 2.48 Å away) moves about 0.55 Å inwards. At a charge of 0, its 2 nearest Zr (at first 2.03 Å away) move about 0.35 Å outwards, its nearest Ca (at first 2.21 Å away) moves about 0.15 Å outwards, and its nearest O (at first 2.48 Å away) moves about 0.55 Å inwards.", "With self-interaction taken out, the study in r²SCAN traps an electron 1.09 eV from the conduction-band bottom, at a charge of +1. Methods can differ by half an eV or more on such a carrier, even on one structure.", "No run was made at a negative charge, since the search stops where PBEsol shows no level of the defect's own for more electrons, so such a state isn't ruled out.", "HSE06 often makes so wide a gap too narrow, by a few tenths of an eV or, in the widest, by over 2 eV, so levels may lie further from one edge or both than is given, and one just inside the true gap may be missed."]}, "run_times": {"this_property": ["Our DFT code, r²SCAN single point (12 atoms, 72 k-points): 8 s on 4 vCPUs (Intel Xeon).", "Our DFT code, HSE06 single point (12 atoms, 64 k-points): 36 s on 16 vCPUs (Intel Xeon).", "Our DFT code, r²SCAN single point with band energies (12 atoms, 108 k-points, bands at 4 k-points): 10 s on 4 vCPUs (Intel Xeon).", "Our DFT code, r²SCAN DFPT Γ-point phonons, permittivity and Born charges with their ground state (12 atoms, 72 k-points, further k-points of its own for the field's response): 27 s on 16 vCPUs (AMD EPYC).", "pydefect, finite-size charge corrections, 14 runs: 2 to 3 s each on 4 vCPUs (AMD EPYC), summing to 29 s.", "Its runs, timed or not, include those on the perfect crystal, and the semilocal search for the defect's structures."]}}